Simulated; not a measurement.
{"formula": "C7H6N4O2", "space_group": "P2_1/c", "property": "effective masses", "method": {"name": "r²SCAN+rVV10 without spin–orbit coupling or phonons, as the bare bands' conductivity masses, averaged over each edge's carriers at 300 K", "program": "The DFT code and BoltzTraP2 26.3.1"}, "notes": ["A carrier's mass is the harmonic mean over directions.", "The distance to the next band is the least at one k-point, among the states within 0.1 eV of the edge.", "Coordinates of k are in the reciprocal axes of the conventional cell.", "The remaining notes are on the crystal's structure and ground state.", "In a crystal of molecules, the gap in r²SCAN+rVV10 was typically 35 to 45% narrower than by G₀W₀ in our tests."], "caution": "Some of these results are doubtful; see the notes after them.", "structure": {"cell": {"a": 4.726, "b": 9.4, "c": 15.315, "beta": 92.56}, "sites": [["C", "4e", 0.0405, 0.2268, 0.2373], ["C", "4e", 0.0693, 0.1332, 0.1672], ["C", "4e", 0.2931, 0.7417, 0.4079], ["C", "4e", 0.3174, 0.1483, 0.5118], ["C", "4e", 0.3231, 0.6646, 0.8373], ["C", "4e", 0.4343, 0.6617, 0.5589], ["C", "4e", 0.4575, 0.0543, 0.6582], ["H", "4e", 0.1293, 0.5154, 0.0744], ["H", "4e", 0.1761, 0.2173, 0.296], ["H", "4e", 0.2281, 0.0501, 0.1718], ["H", "4e", 0.2577, 0.5908, 0.5439], ["H", "4e", 0.3714, 0.1017, 0.9273], ["H", "4e", 0.3885, 0.7272, 0.6153], ["O", "4e", 0.157, 0.1391, 0.4464], ["O", "4e", 0.4171, 0.5337, 0.2146], ["N", "4e", 0.0951, 0.6404, 0.4053], ["N", "4e", 0.155, 0.6726, 0.7652], ["N", "4e", 0.2907, 0.0582, 0.5816], ["N", "4e", 0.4692, 0.747, 0.9824]], "relaxed_in": "r²SCAN+rVV10", "starting_structure": "a measured one from the Crystallography Open Database"}, "values": {"electron_mass_mₑ": 1.8, "electron_masses_by_direction_mₑ": {"along a": 0.96, "along b": 2.0, "normal to the ab plane": 7.9}, "electron_density_of_states_mass_mₑ": 2.1, "effective_density_of_conduction_states_at_300_K_per_cm3": 7.6e+19, "conduction_bottom_at": "zone-boundary point k = (0.5, 0, 0)", "distance_to_the_next_conduction_band_eV": 0.0, "hole_mass_mₑ": 3.4, "hole_masses_by_direction_mₑ": {"along b": 2.5, "at 30° from [101]": 3.1, "at 25° from [10−1]": 6.1}, "hole_density_of_states_mass_mₑ": 3.2, "effective_density_of_valence_states_at_300_K_per_cm3": 1.4e+20, "valence_top_at": "zone-boundary point k = (0.5, 0, 0)", "distance_to_the_next_valence_band_eV": 0.0}, "ground_state": {"method": "r²SCAN+rVV10", "program": "dft", "energy_above_hull_meV_per_atom": 180, "magnetic_order": "none"}, "notes_on_the_results": {"notes": ["The remaining notes are on the crystal's structure and ground state.", "Its volume ends 6% smaller than in the measured structure from which it began. The calculation leaves out thermal and zero-point expansion."], "on_the_method": {"known_error": "We have no test on crystals of molecules or on bands as narrow as its holes', whose masses depend strongly on the functional, and whose real carriers often hop as small polarons."}}, "run_times": {"this_property": ["r²SCAN+rVV10 single point with band energies, 5 runs (76 atoms, 16 k-points): from 32 s (bands at 30 k-points) to 1.9 min (bands at 320 k-points) on 16 vCPUs (Intel Xeon), summing to 6.9 min.", "BoltzTraP2, band interpolation and Boltzmann transport (76 atoms, 12 bands, 445 irreducible k-points): 7 s on 4 vCPUs (AMD EPYC).", "Together these used 1.9 vCPU-hours."]}}